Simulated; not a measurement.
{"formula": "BaY2Si2O7F2", "space_group": "P-1", "property": "point defect", "of": {"defect": "P on Si's site", "site": ["Si", "2i", 0.372, 0.7516, 0.5656]}, "method": {"name": "HSE06 supercell at one k-point, with the atoms held where r²SCAN left them after a search in PBEsol, and corrected for its size", "program": "VASP 6.6.1, with our DFT code for the band gap and the permittivities, and pydefect 0.10.1 for the correction"}, "notes": ["Only the nearest neighbours are listed, so longer bonds may be left out.", "The remaining notes are on the crystal's structure and ground state.", "The gap in r²SCAN is typically 20 to 30% too narrow, by our tests."], "caution": "Some of these results are doubtful; see the notes after them.", "values": {"host_band_gap_eV": 6.93, "stable_charges": null, "transition_levels": [{"charges": "+1/-1", "above_valence_band_eV": null, "below_conduction_band_eV": null}, {"charges": "-1/-3", "above_valence_band_eV": null, "below_conduction_band_eV": null}]}, "structure": {"cell": {"a": 5.168, "b": 6.842, "c": 11.744, "alpha": 92.96, "beta": 102.14, "gamma": 111.48}, "sites": [["Ba", "2i", 0.094, 0.3803, 0.2497], ["Y", "2i", 0.1729, 0.2017, 0.624], ["Y", "2i", 0.3166, 0.1948, 0.9559], ["Si", "2i", 0.2722, 0.9321, 0.218], ["Si", "2i", 0.372, 0.7516, 0.5656], ["O", "2i", 0.0215, 0.2737, 0.7909], ["O", "2i", 0.1272, 0.8534, 0.5558], ["O", "2i", 0.1722, 0.0587, 0.1168], ["O", "2i", 0.2942, 0.554, 0.6399], ["O", "2i", 0.3171, 0.0689, 0.3476], ["O", "2i", 0.4253, 0.7027, 0.4395], ["O", "2i", 0.448, 0.1183, 0.7846], ["F", "2i", 0.2862, 0.8261, 0.9457], ["F", "2i", 0.346, 0.4817, 0.0705]], "relaxed_in": "r²SCAN", "starting_structure": "a measured one from the Crystallography Open Database"}, "ground_state": {"method": "r²SCAN", "program": "our DFT code", "energy_above_hull_meV_per_atom": 0, "magnetic_order": "none"}, "notes_on_the_results": {"notes": ["Charges from +1 to −3 were calculated, in a supercell of 84 atoms whose images lie 10.0 Å apart. There, at one mean-value k-point, away from Γ, VASP relaxed 25 defect structures with PBEsol, and then, with r²SCAN, the best at each charge that the defect held. A relaxation stops, often at its first step in the second functional, once it is predicted to gain under 4 meV more in the first or 8 meV in the second, and that gain is counted. One that runs out of steps may have up to 50 meV left. The size correction (after Kumagai and Oba) uses a static permittivity of 9.1 to 10.8 by axis. Of two sites it is on the one that is lowest at a charge of +1, by 0.14 eV in PBEsol. Its other charges were started only there, and on another site its levels may differ.", "VASP then ran HSE06 on five of the defect's structures and on the perfect cell, with the atoms held. Those are the states that were stable in r²SCAN or might become so, and the hybrid hasn't tested any other charge. The valence-band top is the perfect cell's highest level, moved by r²SCAN's step from its k-point to the true top, and the gap of 6.9 eV is HSE06's by our DFT code.", "As the Fermi level rises through the gap, the defect's charge seems to go from +1 to −1, then −3. (+1/−1) isn't settled: at a charge of 0, the study in r²SCAN, with self-interaction taken out, traps its electron, and the hybrid binds it less than that study does, and by under 0.6 eV if at all, on a structure from that study. Whatever that state's energy, the charges +1 and −1 cross 5.44 eV above the valence-band top and 1.49 eV below the conduction-band bottom, so the donor level is at least that deep. The charge of −1 may not be stable at all, since the state at a charge of 0 may lie lower. (−1/−3) isn't settled, and came out 5.90 eV above the valence-band top and 1.03 eV below the conduction-band bottom. It takes more than one electron at once, but there the charge −2 lies 0.10 eV higher, so near that a negative U isn't shown.", "Counting from the valence-band top, the study from r²SCAN's energies, in the same gap, has (+1/0) at 5.36 eV; (0/−1) at 5.39 eV; (−1/−3) at 5.84 eV. That study's energy at a charge of 0 isn't plain r²SCAN's, whose self-interaction tends to spread a carrier. The trapped electron's energy is taken from its orbital, as calculated in the same structure without that carrier. Not all of that study's levels are settled.", "At a charge of +1, it has 4 O at 1.51 to 1.60 Å, where Si had 4 O at 1.60 to 1.69 Å. At a charge of −1, it has 3 O at 1.59 to 1.70 Å, where Si had 4 O at 1.60 to 1.69 Å (of which 1 O is now 2.89 Å away), and one O atom has moved 1.4 Å away from the defect's site. At a charge of −3, it has 2 O at 1.67 to 1.73 Å, where Si had 4 O at 1.60 to 1.69 Å (of which 2 O are now 2.76 to 2.83 Å away), and lies 0.7 Å off the site, and one O atom has moved 1.6 Å away from the defect's site.", "With self-interaction taken out, the study in r²SCAN traps an electron 1.57 eV from the conduction-band bottom, at a charge of 0. Methods can differ by half an eV or more on such a carrier, even on one structure.", "These further numbers aren't settled. A state at a charge of 0 isn't counted, since a carrier is bound less than in r²SCAN with its self-interaction taken out. If it is counted, then by HSE06's own states, at +1, 0, −1, −2 and −3, the metastable (+1/0) lies 0.57 eV below the conduction-band bottom.", "HSE06 often makes so wide a gap too narrow, by a few tenths of an eV or, in the widest, by over 2 eV, so levels may lie further from one edge or both than is given, and one just inside the true gap may be missed."], "on_the_method": {"known_error": "Twenty donors' levels were 0.13 eV from measured ones on average, but the eight deeper than 0.1 eV were 0.3 off and the worst 1.2."}}, "run_times": {"this_property": ["Our DFT code, r²SCAN single point (28 atoms, 30 k-points): 21 s on 4 vCPUs (Intel Xeon Platinum 8488C).", "Our DFT code, HSE06 single point with band energies (28 atoms, 18 k-points, bands at 1 k-point): 2.9 min on 16 vCPUs (AMD EPYC).", "Our DFT code, r²SCAN single point with band energies (28 atoms, 72 k-points, bands at 4 k-points): 14 s on 16 vCPUs (AMD EPYC).", "Our DFT code, r²SCAN DFPT Γ-point phonons, permittivity and Born charges with their ground state (28 atoms, 30 k-points, further k-points of its own for the field's response): 90 s on 16 vCPUs (AMD EPYC).", "pydefect, finite-size charge corrections, 36 runs: 2 to 4 s each on 4 vCPUs, summing to 91 s.", "Its runs, timed or not, include those on the perfect crystal, and the semilocal search for the defect's structures."]}}